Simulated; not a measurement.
{"material": "ZrOs on ZnO(10-10)", "family": "contacts to zinc oxide and gallium oxide", "design": {"semiconductor": "ZnO", "face": "(10-10)", "contact": "ZrOs"}, "name": "ZrOs on ZnO(10-10)", "semiconductor": "ZnO", "semiconductor_face": "(10-10)", "contact": "ZrOs", "contact_structure": "relaxed from COD 1523503", "contact_space_group": "Pm-3m", "spin": "none, so any magnetic order is left out", "terminating_element": null, "segregated_element": null, "method": "Periodic cells of alternating semiconductor and contact, each with two interfaces and its own orientation of the contact, which takes the strain. The learned potential PET-MAD chose each cell's endings and arrangement. Our DFT code then relaxed all but the semiconductor's middle in r²SCAN (PAW, 480 eV). A barrier joins r²SCAN's Fermi level to the bulk's HSE06 band edges through the electrostatic potential in that middle, with spin–orbit coupling in the valence edge. It and the interface energy are means of the cell's two interfaces. The interface energy is against the bulk semiconductor and the strained contact, whose strain energy is the learned potential's, at the chemical potentials given, which are in the middle of any range that is left free, and against the pure element for any added atoms. That with no reservoir has each cell at the potentials that favour it least, of those that the two crystals allow. A relaxation has settled once its forces are under 0.12 eV/Å and the next step promises under 0.03 eV, or once they are under 0.35 eV/Å and two steps have gained under 0.03 eV.", "check_against_measurements": {"summary": "This method failed its comparison with measurements on such contacts. Against published electron barriers of 28 contacts on ZnO and β-Ga₂O₃, it was 0.57 eV off (root mean square), and 0.28 eV too low on average. The difference between two contacts was 0.75 eV off, which is worse than the 0.25 eV of predicting none, as it makes barriers vary with the metal far more than measured ones do. Compounds and interface energies are unchecked. That comparison came before the search was made to favour stoichiometric faces, and a rerun of most of its cases was still worse than predicting none. The calculated gaps of ZnO and β-Ga₂O₃ are only 2.50 and 4.19 eV, against a measured 3.35 (as quoted in Allen's thesis, University of Canterbury, 2008) and 4.88 (as quoted by Mock et al., Physical Review B 96, 245205, 2017), so hole barriers are probably too low. So these values are this method's, and aren't known to be a real contact's.", "properties": {}}, "notes": ["every interface is clean and at 0 K; the search lets the outer 3 to 4 Å of each crystal mix, which for a reactive metal can take up most or all of the contact, as that may be only 11 Å thick", "the search is short and can miss the lowest arrangement, and the barriers have no image lowering or band bending", "the k-mesh is shifted to leave out the zone's centre, so states at a band's very edge aren't sampled; a negative barrier means that the Fermi level lies in the band, and its size is rough", "VASP supplied the band edges' small steps from the k-mesh to the true extrema, and the spin–orbit shift", "in choosing the cells, any more or less O than a stoichiometric face has was priced at whichever end of the semiconductor's range of chemical potentials favours it least"], "caution": "Some of these results are doubtful; see the notes after them.", "electron_barrier_eV": -0.44, "hole_barrier_eV": 2.94, "hse06_band_gap_eV": 2.5, "interface_energy_J_per_m2": -1.12, "interface_energy_with_no_reservoir_J_per_m2": 0.44, "values_are": "means over the cells", "cells_without_a_result": 0, "barrier_standard_error_eV": 0.27, "barrier_standard_error_is": "from the 0.27 eV by which such a contact's cells usually scatter", "chemical_potentials_against_the_elements_eV": {"Zn": -1.64, "O": -1.64, "Zr": -0.63, "Os": -0.63}, "cells": [{"contact_face": "(100)", "contact_strains_percent": [6.5, -1.0], "area_angstrom2": 67.7, "formula": "O64Os24Zn59Zr32", "electron_barrier_eV": -0.44, "hole_barrier_eV": 2.94, "interface_energy_J_per_m2": -1.12, "rough_electron_barriers_at_the_semiconductors_upper_and_lower_faces_from_the_field_in_its_middle_eV": [-0.25, -0.63], "k_mesh": [4, 4, 1], "largest_force_eV_per_angstrom": 0.079, "relaxation_settled": true, "thickest_mixed_layer_angstrom": 2.3, "contact_atoms": 56, "contact_atoms_over_3.6_angstrom_from_the_semiconductors": 31, "structure_from_the_learned_potential": {"lattice_angstrom": [[6.478, 0.0, 0.0], [0.0, 10.451, 0.0], [2.914, 4.423, 36.628]], "species": ["Zr", "Zr", "Zr", "Zr", "Zr", "Zr", "Os", "Os", "Os", "Os", "Os", "Os", "Zr", "Zr", "Zr", "Zr", "Zr", "Zr", "O", "Zn", "Zn", "O", "O", "O", "O", "O", "O", "O", "Zr", "Zn", "Zn", "O", "Zn", "Zn", "Zn", "O", "O", "O", "O", "Zn", "Zn", "O", "O", "O", "O", "Zn", "Zn", "Zn", "Zn", "Zn", "O", "Zn", "O", "Zn", "O", "Zn", "O", "Zn", "O", "Zn", "O", "Zn", "O", "Zn", "O", "Zn", "O", "Zn", "O", "Zn", "O", "Zn", "O", "Zn", "O", "Zn", "O", "Zn", "O", "Zn", "O", "Zn", "O", "Zn", "O", "Zn", "O", "Zn", "O", "Zn", "O", "Zn", "O", "Zn", "O", "Zn", "O", "Zn", "O", "Zn", "O", "Zn", "O", "Zn", "O", "Zn", "O", "Zn", "O", "Zn", "O", "Zn", "O", "Zn", "O", "O", "Zn", "Zn", "Zn", "O", "O", "Zn", "Zn", "O", "O", "O", "O", "Zn", "Zn", "Zr", "O", "O", "Zn", "Zn", "O", "O", "O", "O", "O", "Zn", "Zn", "Zn", "Zn", "Zr", "Zr", "Zr", "Zr", "Zr", "Zr", "Os", "Os", "Os", "Os", "Os", "Os", "Zr", "Zr", "Zr", "Zr", "Zr", "Zr", "Os", "Os", "Os", "Os", "Os", "Os", "Zr", "Zr", "Zr", "Zr", "Zr", "Zr", "Os", "Os", "Os", "Os", "Os", "Os"], "cartesian_positions_angstrom": [[1.947, 8.38, -15.216], [5.17, 8.38, -15.208], [1.932, 4.858, -15.174], [5.188, 4.855, -15.17], [5.166, 1.404, -15.112], [1.928, 1.406, -15.098], [3.573, 6.478, -13.759], [0.327, 6.472, -13.542], [3.537, 3.257, -13.504], [0.307, 10.109, -13.494], [0.294, 3.206, -13.494], [3.544, 10.292, -13.397], [1.984, 8.206, -12.211], [5.125, 8.166, -12.168], [5.186, 1.683, -11.86], [1.832, 1.759, -11.845], [2.043, 4.937, -11.764], [5.205, 4.889, -11.67], [3.625, 6.516, -11.613], [0.303, 9.907, -10.858], [3.487, 10.088, -10.761], [5.01, 3.248, -10.372], [1.919, 3.399, -10.352], [0.294, 1.264, -10.321], [1.857, 8.753, -10.117], [5.261, 8.396, -10.03], [5.972, 5.572, -9.428], [3.425, 0.814, -9.32], [0.511, 7.235, -9.342], [0.229, 3.01, -9.366], [3.457, 2.744, -9.285], [2.339, 6.2, -9.174], [3.575, 7.703, -9.243], [3.287, 10.446, -7.569], [3.038, 5.26, -7.531], [0.119, 8.315, -7.549], [3.327, 8.472, -7.446], [0.028, 3.179, -7.472], [3.263, 3.306, -7.458], [6.29, 5.116, -7.385], [0.043, 10.25, -7.202], [1.669, 0.588, -6.59], [4.906, 0.586, -6.571], [4.688, 5.836, -6.572], [1.436, 5.825, -6.514], [1.663, 2.576, -6.532], [4.863, 2.569, -6.529], [4.901, 7.788, -6.494], [1.76, 7.772, -6.464], [4.85, 0.007, -4.629], [4.874, 8.48, -4.694], [4.848, 5.218, -4.645], [4.863, 3.239, -4.704], [1.629, 0.019, -4.635], [1.622, 8.492, -4.686], [1.613, 5.201, -4.625], [1.623, 3.224, -4.7], [3.239, 7.846, -3.74], [3.239, 5.866, -3.74], [3.239, 2.62, -3.74], [3.239, 0.64, -3.74], [6.478, 7.846, -3.74], [6.478, 5.866, -3.74], [6.478, 2.62, -3.74], [6.478, 0.64, -3.74], [6.478, 0.008, -1.87], [6.478, 8.479, -1.87], [6.478, 5.233, -1.87], [6.478, 3.253, -1.87], [3.239, 0.008, -1.87], [3.239, 8.479, -1.87], [3.239, 5.233, -1.87], [3.239, 3.253, -1.87], [4.858, 7.846, -0.935], [4.858, 5.866, -0.935], [4.858, 2.62, -0.935], [4.858, 0.64, -0.935], [1.619, 7.846, -0.935], [1.619, 5.866, -0.935], [1.619, 2.62, -0.935], [1.619, 0.64, -0.935], [1.619, 0.008, 0.935], [1.619, 8.479, 0.935], [1.619, 5.233, 0.935], [1.619, 3.253, 0.935], [4.858, 0.008, 0.935], [4.858, 8.479, 0.935], [4.858, 5.233, 0.935], [4.858, 3.253, 0.935], [6.478, 7.846, 1.87], [6.478, 5.866, 1.87], [6.478, 2.62, 1.87], [6.478, 0.64, 1.87], [3.239, 7.846, 1.87], [3.239, 5.866, 1.87], [3.239, 2.62, 1.87], [3.239, 0.64, 1.87], [3.239, 0.008, 3.74], [3.239, 8.479, 3.74], [3.239, 5.233, 3.74], [3.239, 3.253, 3.74], [6.478, 0.008, 3.74], [6.478, 8.479, 3.74], [6.478, 5.233, 3.74], [6.478, 3.253, 3.74], [1.619, 7.804, 4.56], [1.619, 5.833, 4.667], [1.619, 2.619, 4.706], [1.619, 0.653, 4.659], [4.858, 7.748, 4.499], [4.858, 5.796, 4.79], [4.858, 2.702, 4.749], [4.858, 0.722, 4.628], [1.62, 5.018, 6.416], [4.859, 8.608, 6.293], [1.618, 8.488, 6.403], [1.618, 0.031, 6.493], [4.857, 0.139, 6.458], [4.86, 5.194, 6.719], [1.619, 3.111, 6.735], [4.859, 3.216, 6.784], [3.333, 7.877, 7.072], [6.382, 7.877, 7.077], [3.104, 5.91, 7.459], [0.137, 5.912, 7.461], [-0.002, 0.578, 7.464], [3.239, 0.578, 7.463], [3.242, 2.543, 7.782], [6.476, 2.544, 7.784], [1.624, 6.644, 8.874], [3.015, 8.255, 8.989], [0.23, 8.256, 8.993], [0.003, 10.232, 9.216], [3.235, 10.229, 9.215], [3.267, 2.497, 9.854], [6.444, 2.498, 9.857], [1.614, 4.808, 9.888], [1.619, 0.244, 10.243], [4.857, 0.172, 10.256], [6.146, 4.475, 10.293], [3.558, 4.469, 10.296], [6.121, 7.395, 10.661], [3.577, 7.401, 10.675], [1.621, 2.22, 11.302], [4.861, 2.15, 11.402], [1.615, 9.415, 11.872], [1.616, 5.747, 11.937], [4.855, 9.489, 12.012], [4.857, 5.772, 12.27], [3.216, 3.877, 13.3], [0.016, 3.876, 13.304], [3.214, 0.618, 13.404], [0.016, 0.62, 13.402], [0.022, 7.682, 13.53], [3.21, 7.682, 13.532], [1.617, 2.332, 14.898], [4.855, 2.35, 14.926], [1.617, 5.809, 15.025], [1.617, 9.329, 15.089], [4.856, 9.346, 15.14], [4.855, 5.837, 15.171], [3.229, 4.062, 16.612], [3.232, 0.64, 16.641], [3.228, 7.55, 16.69], [6.477, 4.063, 16.618], [6.475, 0.64, 16.632], [6.477, 7.552, 16.691], [1.613, 2.34, 18.212], [1.614, 9.31, 18.261], [1.616, 5.814, 18.264], [4.857, 2.344, 18.222], [4.857, 9.316, 18.281], [4.85, 5.818, 18.302], [3.228, 4.088, 19.881], [3.233, 0.613, 19.863], [3.228, 7.546, 19.894], [6.47, 4.1, 19.899], [6.476, 0.593, 19.83], [6.472, 7.541, 19.892]]}, "structure_relaxed_in_r2scan": {"lattice_angstrom": [[6.478, 0.0, 0.0], [0.0, 10.451, 0.0], [2.924, 4.398, 36.644]], "species": ["Zr", "Zr", "Zr", "Zr", "Zr", "Zr", "Os", "Os", "Os", "Os", "Os", "Os", "Zr", "Zr", "Zr", "Zr", "Zr", "Zr", "O", "Zn", "Zn", "O", "O", "O", "O", "O", "O", "O", "Zr", "Zn", "Zn", "O", "Zn", "Zn", "Zn", "O", "O", "O", "O", "Zn", "Zn", "O", "O", "O", "O", "Zn", "Zn", "Zn", "Zn", "Zn", "O", "Zn", "O", "Zn", "O", "Zn", "O", "Zn", "O", "Zn", "O", "Zn", "O", "Zn", "O", "Zn", "O", "Zn", "O", "Zn", "O", "Zn", "O", "Zn", "O", "Zn", "O", "Zn", "O", "Zn", "O", "Zn", "O", "Zn", "O", "Zn", "O", "Zn", "O", "Zn", "O", "Zn", "O", "Zn", "O", "Zn", "O", "Zn", "O", "Zn", "O", "Zn", "O", "Zn", "O", "Zn", "O", "Zn", "O", "Zn", "O", "Zn", "O", "Zn", "O", "O", "Zn", "Zn", "Zn", "O", "O", "Zn", "Zn", "O", "O", "O", "O", "Zn", "Zn", "Zr", "O", "O", "Zn", "Zn", "O", "O", "O", "O", "O", "Zn", "Zn", "Zn", "Zn", "Zr", "Zr", "Zr", "Zr", "Zr", "Zr", "Os", "Os", "Os", "Os", "Os", "Os", "Zr", "Zr", "Zr", "Zr", "Zr", "Zr", "Os", "Os", "Os", "Os", "Os", "Os", "Zr", "Zr", "Zr", "Zr", "Zr", "Zr", "Os", "Os", "Os", "Os", "Os", "Os"], "cartesian_positions_angstrom": [[1.94, 8.414, -15.21], [5.157, 8.415, -15.197], [1.926, 4.888, -15.157], [5.185, 4.886, -15.157], [5.149, 1.42, -15.143], [1.918, 1.425, -15.112], [3.587, 6.509, -13.765], [0.34, 6.505, -13.533], [3.538, 3.28, -13.517], [0.298, 10.126, -13.545], [0.296, 3.216, -13.521], [3.534, 10.367, -13.418], [2.035, 8.179, -12.178], [5.126, 8.152, -12.138], [5.193, 1.783, -11.883], [1.836, 1.873, -11.862], [2.077, 4.993, -11.679], [5.217, 4.931, -11.646], [3.65, 6.539, -11.621], [0.324, 9.957, -10.924], [3.484, 10.153, -10.844], [4.981, 3.254, -10.358], [1.919, 3.41, -10.319], [0.294, 1.311, -10.383], [1.799, 8.715, -10.138], [5.351, 8.298, -10.045], [6.077, 5.522, -9.559], [3.447, 0.79, -9.343], [0.566, 7.224, -9.291], [0.212, 3.026, -9.366], [3.448, 2.714, -9.262], [2.4, 6.161, -9.26], [3.616, 7.705, -9.292], [3.277, 10.428, -7.598], [3.034, 5.255, -7.574], [0.125, 8.32, -7.538], [3.322, 8.448, -7.492], [0.017, 3.164, -7.47], [3.255, 3.304, -7.446], [6.279, 5.087, -7.403], [0.03, 10.275, -7.254], [1.663, 0.586, -6.599], [4.89, 0.582, -6.573], [4.687, 5.838, -6.604], [1.428, 5.836, -6.554], [1.656, 2.569, -6.528], [4.849, 2.559, -6.521], [4.905, 7.797, -6.513], [1.763, 7.792, -6.454], [4.85, 0.003, -4.649], [4.871, 8.472, -4.693], [4.845, 5.229, -4.673], [4.864, 3.248, -4.691], [1.63, 0.025, -4.658], [1.624, 8.494, -4.669], [1.612, 5.212, -4.657], [1.622, 3.234, -4.69], [3.239, 7.846, -3.74], [3.239, 5.866, -3.74], [3.239, 2.62, -3.74], [3.239, 0.64, -3.74], [6.478, 7.846, -3.74], [6.478, 5.866, -3.74], [6.478, 2.62, -3.74], [6.478, 0.64, -3.74], [6.478, 0.008, -1.87], [6.478, 8.479, -1.87], [6.478, 5.233, -1.87], [6.478, 3.253, -1.87], [3.239, 0.008, -1.87], [3.239, 8.479, -1.87], [3.239, 5.233, -1.87], [3.239, 3.253, -1.87], [4.858, 7.846, -0.935], [4.858, 5.866, -0.935], [4.858, 2.62, -0.935], [4.858, 0.64, -0.935], [1.619, 7.846, -0.935], [1.619, 5.866, -0.935], [1.619, 2.62, -0.935], [1.619, 0.64, -0.935], [1.619, 0.008, 0.935], [1.619, 8.479, 0.935], [1.619, 5.233, 0.935], [1.619, 3.253, 0.935], [4.858, 0.008, 0.935], [4.858, 8.479, 0.935], [4.858, 5.233, 0.935], [4.858, 3.253, 0.935], [6.478, 7.846, 1.87], [6.478, 5.866, 1.87], [6.478, 2.62, 1.87], [6.478, 0.64, 1.87], [3.239, 7.846, 1.87], [3.239, 5.866, 1.87], [3.239, 2.62, 1.87], [3.239, 0.64, 1.87], [3.239, 0.008, 3.74], [3.239, 8.479, 3.74], [3.239, 5.233, 3.74], [3.239, 3.253, 3.74], [6.478, 0.008, 3.74], [6.478, 8.479, 3.74], [6.478, 5.233, 3.74], [6.478, 3.253, 3.74], [1.619, 7.8, 4.576], [1.619, 5.829, 4.662], [1.619, 2.621, 4.721], [1.619, 0.656, 4.65], [4.858, 7.738, 4.508], [4.858, 5.788, 4.791], [4.858, 2.709, 4.769], [4.858, 0.73, 4.617], [1.618, 5.037, 6.44], [4.857, 8.62, 6.281], [1.618, 8.492, 6.404], [1.618, 0.025, 6.492], [4.857, 0.151, 6.458], [4.857, 5.19, 6.763], [1.618, 3.118, 6.74], [4.857, 3.201, 6.802], [3.346, 7.885, 7.088], [6.368, 7.886, 7.088], [3.108, 5.925, 7.45], [0.127, 5.926, 7.449], [0.002, 0.579, 7.458], [3.235, 0.58, 7.457], [3.231, 2.533, 7.799], [6.484, 2.532, 7.798], [1.618, 6.704, 8.891], [3.016, 8.271, 8.996], [0.219, 8.271, 8.997], [0.01, 10.25, 9.225], [3.226, 10.249, 9.222], [3.228, 2.426, 9.893], [6.485, 2.42, 9.896], [1.612, 4.802, 9.814], [1.619, 0.184, 10.276], [4.855, 0.169, 10.241], [6.126, 4.478, 10.101], [3.585, 4.484, 10.102], [6.155, 7.425, 10.713], [3.557, 7.422, 10.71], [1.621, 2.197, 11.343], [4.86, 2.196, 11.375], [1.617, 9.442, 11.936], [1.619, 5.667, 11.87], [4.854, 9.55, 11.993], [4.853, 5.674, 12.162], [3.21, 3.941, 13.352], [0.025, 3.94, 13.352], [3.221, 0.648, 13.421], [0.01, 0.645, 13.421], [0.012, 7.664, 13.52], [3.222, 7.665, 13.518], [1.615, 2.357, 14.946], [4.856, 2.361, 14.953], [1.616, 5.844, 15.02], [1.616, 9.329, 15.107], [4.853, 9.335, 15.128], [4.855, 5.847, 15.145], [3.232, 4.086, 16.637], [3.233, 0.623, 16.659], [3.232, 7.554, 16.681], [6.475, 4.095, 16.638], [6.478, 0.627, 16.656], [6.477, 7.556, 16.684], [1.615, 2.342, 18.235], [1.618, 9.318, 18.283], [1.618, 5.82, 18.26], [4.857, 2.347, 18.229], [4.855, 9.323, 18.291], [4.852, 5.827, 18.307], [3.232, 4.088, 19.874], [3.238, 0.636, 19.869], [3.234, 7.563, 19.873], [6.474, 4.087, 19.875], [6.475, 0.604, 19.845], [6.475, 7.556, 19.883]]}}], "notes_on_the_results": {"notes": ["in cell 1 one or more of the contact's atoms have at least four O neighbours, as in their oxide, which the mixed layer's thickness can miss; the barrier is that of this reacted interface", "at electron barriers under 0.37 eV the Fermi level is inside r²SCAN's own conduction band, whose electrons may hold the barrier up", "in its cell the two crystals have mixed, so the interface isn't abrupt: the barrier there is that of the mixed layer found, and not of the contact's own crystal and face, and the interface energy includes the heat of that reaction, as far as this thin cell and short search let it go", "the search could add or remove atoms at the chemical potentials given, as if from a reservoir, and the interface energy includes what that gained; had the two crystals been their only source, with pure elements left over, the same cells would give 0.44 J/m², or less if those elements reacted in turn"]}, "run_times": ["structure search with the learned potential PET-MAD (179 atoms): 749 s on 16 vCPUs (AMD EPYC).", "r²SCAN relaxation in our DFT code (179 atoms): 368 s on 16 vCPUs (Intel Xeon).", "r²SCAN single point in our DFT code (179 atoms): 3,183 s on 16 vCPUs (Intel Xeon)."]}